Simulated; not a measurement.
{"material": "amorphous As₃₁Ge₁₂Sb₉Se₄₈", "family": "infrared chalcogenide glasses", "design": {"base": "Se", "second": "As", "second_percent": 31, "third": "Sb", "third_percent": 9, "fourth": "Ge", "fourth_percent": 12}, "nominal_atomic_percent": {"As": 31.0, "Ge": 12.0, "Sb": 9.0, "Se": 48.0}, "method": "A learned potential (a NEP) cooled 6 melts of about 100 atoms (starting temperature 1200 K) at 0.7 K/ps, under 0.3 GPa, and another, PET-MAD, annealed them. r²SCAN+rVV10 then relaxed each glass's atoms and volume at 0 K. The melts were cooled under a load, which was chosen to bring six trial glasses near their measured densities. So fast a quench leaves more disorder than a real glass has, and the composition may really crystallise or unmix. VASP then calculated the cells in r²SCAN+rVV10 at one k-point, without spin. A cell counts as relaxed if no force is over 0.15 eV/Å. A learned potential proposes how the ions follow a strain or a field, and directions in which it slides are pinned. That can leave one cell's modulus a fifth too high. The moduli are Voigt's averages, an upper bound. Neighbours are counted within 0.4 Å of the sum of their covalent radii but not across four-membered rings, and their means are over the atoms. The mean bond length averages each kind of bond's median. The formation energy is from the elements' crystals and molecules, whose runs had their own cutoff and k-meshes, with no correction. The electrons' responses are plain r²SCAN's. The spectrum is of independent electrons on a finer mesh, with the empty bands raised by HSE06's shift. Tauc's line is fitted where α is 100,000 to 400,000 per cm. The index is at 1550 nm, from that spectrum alone. The index leaves out the defects' absorption, below the Tauc gap or under 0.25 eV in r²SCAN. A nearly gapless cell's index can be a fifth from the others'.", "check_against_measurements": {"summary": "Against measurements on chalcogenide films and glasses, this method's mean error, and its root-mean-square error in a change, were: density 3% low and 4% (32 cases, and 1 with no value); Young's modulus 14% low and 20% (32 cases); index 7% high and 11% (18 cases); dielectric constant κ 4% high and 24% (8 cases, and 2 with no value); Tauc gap 22% low and 29% (27 cases). Over amorphous materials of all sorts, they were 1% high and 2% for 50 bond lengths, and 1% high and 13% for 53 coordination numbers. Between like materials the Tauc gap did no better than predicting no change. There were too few cases to judge dielectric constant κ. No formation energy or thermal conductivity was compared.", "properties": {"density": {"bar": "met", "least_change_taken_as_resolved": "10%"}, "Young's modulus": {"bar": "missed, with an error in a change of 20%, against a bar of 13% and 44% for predicting no change", "least_change_taken_as_resolved": "22%"}, "refractive index": {"bar": "missed, with an error in a change of 11%, against a bar of 3.5% and 22% for predicting no change", "least_change_taken_as_resolved": "13%"}, "mean bond length": {"bar": "missed, with an error in a change of 2.7% among films, against a bar of 2% and 22% for predicting no change", "least_change_taken_as_resolved": "4%"}, "mean coordination number": {"bar": "missed, with an error in a change of 13% (15% among films), against a bar of 10% and 69% for predicting no change", "least_change_taken_as_resolved": "17%"}}, "failed": {"Tauc gap, between like materials": "an error in a change of 29%, against a bar of 9% and 24% for predicting no change"}}, "remarks": ["Tauc's line is fitted to the cells' mean r²SCAN spectrum of independent electrons, raised by that much, where α is 100,000 to 400,000 cm⁻¹."], "density_g_per_cm3": {"mean": 4.604, "standard_error": 0.027, "cells": 6}, "youngs_modulus_gpa": {"mean": 17.286, "standard_error": 1.041, "cells": 6}, "refractive_index": {"mean": 2.992, "standard_error": 0.03, "cells": 4}, "static_dielectric_constant": {"mean": 12.113, "standard_error": 0.623, "cells": 4}, "tauc_gap_ev": {"mean": 1.319, "standard_error": 0.025, "cells": 4}, "mean_coordination": {"mean": 2.65, "standard_error": 0.009, "cells": 6}, "mean_bond_length_angstrom": {"mean": 2.473, "standard_error": 0.002, "cells": 6}, "formation_energy_ev_per_atom": {"mean": -0.078, "standard_error": 0.001, "cells": 6}, "reuss_lower_bound_on_youngs_modulus_gpa": 15.437, "neighbours": {"As": {"As": {"number": 1.484, "median_distance_angstrom": 2.497}, "Ge": {"number": 0.183, "median_distance_angstrom": 2.485}, "Sb": {"number": 0.194, "median_distance_angstrom": 2.723}, "Se": {"number": 1.156, "median_distance_angstrom": 2.42}}, "Ge": {"As": {"number": 0.472, "median_distance_angstrom": 2.485}, "Ge": {"number": 0.111, "median_distance_angstrom": 2.494}, "Sb": {"number": 0.028, "median_distance_angstrom": 2.716}, "Se": {"number": 3.306, "median_distance_angstrom": 2.384}}, "Sb": {"As": {"number": 0.667, "median_distance_angstrom": 2.723}, "Ge": {"number": 0.037, "median_distance_angstrom": 2.716}, "Se": {"number": 2.37, "median_distance_angstrom": 2.624}}, "Se": {"As": {"number": 0.747, "median_distance_angstrom": 2.42}, "Ge": {"number": 0.826, "median_distance_angstrom": 2.384}, "Sb": {"number": 0.444, "median_distance_angstrom": 2.624}}}, "spectrum": {"note": "Near and below the gap it includes the defect states that so fast a quench leaves.", "photon_energy_ev": [0.3, 0.8, 1.3, 1.8, 2.3, 2.8, 3.3, 3.8, 4.3], "epsilon_2": [0.0, 0.0, 0.383, 1.927, 5.066, 7.392, 8.975, 9.836, 10.236]}, "notes_on_the_results": {"remarks": ["HSE06's highest filled and lowest empty levels at Γ, which may be a defect's, lie 1.42, 1.42, 1.09, 1.19 eV apart in the cells. It puts the six levels on each side of the gap 0.44 eV further apart, on average, than r²SCAN does.", "The cells' own indices are 2.961, 2.981, 3.079, 2.946, and those cells' mean density is 4.594 g/cm³."]}, "run_times": ["melt and quench on a learned NEP in LAMMPS, and an anneal on PET-MAD-S 1.6, 6 runs (100 atoms): 1,123 to 1,173 s each on 4 vCPUs (AMD EPYC).", "r²SCAN+rVV10 relaxation in VASP, 6 runs (100 atoms): 500 to 1,314 s each on 16 vCPUs (AMD EPYC, Intel Xeon).", "r²SCAN response to a field in VASP, 4 runs (100 atoms): 933 to 2,833 s each on 16 vCPUs (AMD EPYC, Intel Xeon).", "r²SCAN+rVV10 force constants in VASP, 4 runs (100 atoms): 426 to 806 s each on 16 vCPUs (AMD EPYC).", "r²SCAN+rVV10 elastic constants in VASP, 6 runs (100 atoms): 738 to 1,277 s each on 16 vCPUs (AMD EPYC, Intel Xeon).", "HSE06 levels in VASP, 4 runs (100 atoms): 172 to 242 s each on 16 vCPUs (AMD EPYC, Intel Xeon).", "r²SCAN optical spectrum in VASP, 4 runs (100 atoms): 324 to 940 s each on 16 vCPUs (AMD EPYC, Intel Xeon)."]}